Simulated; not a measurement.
{"formula": "Ti3Rh", "space_group": "Pm-3n", "property": "magnetic ground state among collinear orders", "method": {"name": "r²SCAN", "program": "dft", "known_error": "On metals with no moment on V to Ni or in an f shell in our tests, it told rightly whether a magnet has a net moment or is an antiferromagnet in 4 of 7, gave moments to 7 of 18 that have no magnetic order, and made weak magnets' moments several times too large. Its competing phases and elements may have used any of our builds. Put on one zero, their energies agreed within 0.13 meV per atom in nine of ten, but about one magnetic run in fifty ended in another state."}, "notes": ["The moments are spins alone, and a site's is that within a sphere whose radius is about 0.4 of its atom's shortest bond."], "caution": "Some of these results are doubtful; see the notes after them.", "structure": {"cell": {"a": 5.01}, "sites": [["Ti", "6c", 0.25, 0, 0.5], ["Rh", "2a", 0, 0, 0]], "relaxed_in": "r²SCAN", "starting_structure": "a calculated one from the Alexandria database"}, "values": {"magnetic_order": "ferrimagnetic", "kind_of_order_is_decided_in_this_method": false, "net_moment_μB_per_formula_unit": 0.43, "magnetisation_T": 0.08, "site_moments_μB": {"Ti": [0.34, -0.37]}, "spin_polarisation_at_fermi_level_percent": -6, "list_of_orders": [{"order": "the ground state's order (spins opposed in none of the Ti–Ti pairs at 2.51 Å, 2/3 at 3.07 Å and none at 5.01 Å)", "energy_meV_per_magnetic_atom": -1.8}, {"order": "parallel spins", "energy_meV_per_magnetic_atom": 0}, {"order": "spins opposed in none of the Ti–Ti pairs at 2.51 Å, all at 3.07 Å and none at 5.01 Å (0.4 μB on only 2/3 of the Ti)", "energy_meV_per_magnetic_atom": 4.0}, {"order": "spins opposed in half of the Ti–Ti pairs at 2.51 Å, all at 3.07 Å and 2/3 at 5.01 Å (0.3 μB on only 2/3 of the Ti)", "energy_meV_per_magnetic_atom": 10.1}]}, "ground_state": {"method": "r²SCAN", "program": "dft", "energy_above_hull_meV_per_atom": 64}, "notes_on_the_results": {"notes": ["By their coarse meshes of k-points, the list's energies can be several meV off.", "The polarisation is averaged over about 0.1 eV, and is negative since it favours the minority spin.", "Another structure of this formula, one built by analogy with a form of Ti₃Ru, in space group Immm, lies 40 meV per atom below the crystal.", "The magnetic order is undecided, since the lowest states are too close to rank with confidence. One of them has a net moment of 1.3 μB per formula unit, and the values are for another. Spins are parallel out to 2.50 Å, and opposed in 2/3 of the Ti–Ti pairs at 3.07 Å. DFT often gives a metal weak moments that the real one lacks, so this one's may not be real.", "This is the lowest state found from ten collinear starts. The list's distances and energies, per Ti, are from rougher runs with fewer k-points, on the structure relaxed from parallel spins. With the two compared states relaxed and with the full k-points, this state lies 2.7 meV per Ti below parallel spins. The list leaves out further states, from +10.2 up."]}}